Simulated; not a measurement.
{"formula": "AgCO2", "space_group": "P2_1/c", "property": "electric field gradients and quadrupole couplings", "method": {"name": "r²SCAN", "program": "dft", "known_error": "In our tests on 74 crystals, 83 quadrupole couplings of various elements lay typically 10% from the measured ones, and within 25% four times in five, though small ones can be far off."}, "notes": ["The gradients are for atoms at rest. Vzz is the tensor's principal value of largest size. A coupling is the size of eQVzz/h, for the isotope's tabulated quadrupole moment Q (Stone, IAEA, INDC(NDS)-0833, 2021). A site's number counts its element's sites in the structure's order.", "The remaining notes are on the crystal's structure and ground state.", "r²SCAN puts Cu's and Ag's filled d levels too high, so such a compound's gap is typically 0.8 to 1.5 eV too narrow, and can close."], "caution": "Some of these results are doubtful; see the notes after them.", "structure": {"cell": {"a": 3.348, "b": 6.308, "c": 9.456, "beta": 103.18}, "sites": [["Ag", "4e", 0.1341, 0.0047, 0.1529], ["C", "4e", 0.4024, 0.6114, 0.0027], ["O", "4e", 0.1561, 0.6724, 0.8891], ["O", "4e", 0.497, 0.2119, 0.3801]], "relaxed_in": "r²SCAN", "starting_structure": "a measured one from the Crystallography Open Database"}, "values": {"sites": {"Ag": {"Vzz_1e21_V_per_m2": 9.2, "asymmetry": 0.96}, "C": {"Vzz_1e21_V_per_m2": 3.48, "asymmetry": 0.27}, "O1": {"Vzz_1e21_V_per_m2": -10.9, "asymmetry": 0.77, "Vzz_axis": "at 84° to its shortest bond (to C)", "isotope": "17O", "quadrupole_coupling_size_MHz": 6.74, "highest_NQR_line_MHz": 1.85}, "O2": {"Vzz_1e21_V_per_m2": -11.1, "asymmetry": 0.68, "Vzz_axis": "at 84° to its shortest bond (to C)", "isotope": "17O", "quadrupole_coupling_size_MHz": 6.86, "highest_NQR_line_MHz": 1.91}}}, "ground_state": {"method": "r²SCAN", "program": "dft", "energy_above_hull_meV_per_atom": 186, "magnetic_order": "none"}, "notes_on_the_results": {"notes": ["By Löwdin's projections, O1's p orbital along the axis of Vzz holds 1.80 electrons, and the two across it 1.52 each on average; O2's p orbital along the axis of Vzz holds 1.80 electrons, and the two across it 1.52 each on average. These counts move charge from anions to cations, so they compare only between sites with like neighbours, and to about 0.03 electron. In our tests such counts followed large changes of a gradient, but not always those of about 10%.", "Where the asymmetry is near 1, Vzz's sign and axis say little."]}, "run_times": {"this_property": ["r²SCAN single point with electric field gradients (16 atoms, 192 k-points): 6 s on 16 vCPUs (AMD EPYC).", "r²SCAN single point (16 atoms, 192 k-points): 7 s on 16 vCPUs (AMD EPYC).", "Together these used 3.5 vCPU-minutes."]}}